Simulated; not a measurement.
{"formula": "LiFe(SeO4)Cl", "space_group": "P2_1/m", "property": "relaxed structure and formation energy", "method": {"name": "r²SCAN+U (U = 2.5 eV on Fe)", "program": "dft", "known_error": "On oxides and halides with a U in our tests, it missed measured formation enthalpies by 0.03 eV per atom and volumes by 1% on average. Its competing phases and elements may have used any of our builds. Put on one zero, their energies agreed within 0.13 meV per atom in nine of ten, but about one magnetic run in fifty ended in another state."}, "notes": ["A learned potential took the relaxation's first steps, and DFT finished it. No distortion of lower symmetry was looked for, except any that an order of spins or orbitals brings, so the crystal may be unstable against one.", "The hull is built from a list of measured and predicted phases of these elements, in the same method. Most of those were relaxed by a learned potential and then loosely by DFT, which in a few left the potential's cell as it was.", "The energies of the metals with a U, and of O₂, F₂ and Cl₂, each have a shift that is fitted to measured formation enthalpies.", "A label such as O1 counts that element's sites, in the structure's order.", "Our list of phases has no other structure of this formula, so none was compared.", "Its gap is called direct or indirect in the zone of the magnetic cell, which is twice as large as the crystal's primitive cell and folds its bands.", "In our tests on oxides, the gap in r²SCAN with a U missed measured ones by 0.5 eV on average, and was about as often too wide as too narrow.", "r²SCAN+U can choose the wrong magnetic order, or give one to a crystal that really has none."], "caution": "Some of these results are doubtful; see the notes after them.", "structure": {"cell": {"a": 4.991, "b": 6.813, "c": 6.73, "beta": 91.08}, "sites": [["Li", "2a", 0, 0, 0], ["Fe", "2e", 0.3576, 0.25, 0.2635], ["Se", "2e", 0.5027, 0.25, 0.7658], ["Cl", "2e", 0.8421, 0.25, 0.242], ["O", "2e", 0.2774, 0.25, 0.9459], ["O", "2e", 0.3262, 0.25, 0.5592], ["O", "4f", 0.3016, 0.5562, 0.2142]], "relaxed_in": "r²SCAN+U (U = 2.5 eV on Fe)", "before_relaxation": {"source": "a calculated one from the Open Quantum Materials Database", "space_group": "P2_1/m", "cell": {"a": 4.927, "b": 6.786, "c": 6.745, "beta": 90.58}, "sites": [["Li", "2a", 0, 0, 0], ["Fe", "2e", 0.3541, 0.25, 0.2626], ["Se", "2e", 0.5016, 0.25, 0.7627], ["Cl", "2e", 0.8387, 0.25, 0.243], ["O", "2e", 0.2702, 0.25, 0.9472], ["O", "2e", 0.3137, 0.25, 0.5579], ["O", "4f", 0.2935, 0.554, 0.2189]]}}, "values": {"formation_energy_eV_per_atom": -1.356, "energy_above_hull_meV_per_atom": 67, "band_gap_eV": 2.7, "gap_is_direct": false, "least_direct_gap_eV": 2.72, "density_g_per_cm3": 3.5, "volume_Å3_per_atom": 14.3, "magnetic_order": "antiferromagnetic", "kind_of_order_is_decided_in_this_method": true, "net_moment_μB_per_formula_unit": 0.0, "dimensions_of_bonding": 3, "is_polar": false, "nearest_neighbours_Å": {"Se–O": 1.63, "Fe–O": 2.0, "Li–O": 2.1, "Fe–Cl": 2.43}, "neighbours": {"Li": "4 O (2 at 2.10 and 2 at 2.23 Å) and 2 Cl at 2.49 Å [LiO₄Cl₂ octahedron, angles 78 to 102°]", "Fe": "4 O (1 at 2.00, 2 at 2.13 and 1 at 2.17 Å) and 2 Cl at 2.43 and 2.57 Å [FeO₄Cl₂ octahedron, angles 77 to 99°]", "Se": "4 O (1 at 1.63, 2 at 1.65 and 1 at 1.67 Å) [SeO₄ tetrahedron, angles 105 to 112°]", "Cl": "2 Fe at 2.43 and 2.57 Å and 2 Li at 2.49 Å", "O1": "1 Se at 1.67 Å, 1 Fe at 2.17 Å and 2 Li at 2.23 Å", "O2": "1 Se at 1.63 Å and 1 Fe at 2.00 Å (Se–O–Fe 143°)", "O3": "1 Se at 1.65 Å, 1 Li at 2.10 Å and 1 Fe at 2.13 Å"}, "shortest_distances_of_other_pairs_Å": {"Li–Fe": 3.02, "Li–Li": 3.41}, "lowest_mixture_of_other_formulas": [{"formula": "Li2SeO4", "space_group": "R-3", "share_of_atoms": 0.438, "formation_energy_eV_per_atom": -1.654, "structure_is_from": "the Materials Project"}, {"formula": "Fe2O(SeO3)2", "space_group": "Pccn", "share_of_atoms": 0.344, "formation_energy_eV_per_atom": -1.267, "structure_is_from": "the Materials Project"}, {"formula": "FeCl3", "space_group": "R-3", "share_of_atoms": 0.125, "formation_energy_eV_per_atom": -1.047, "structure_is_from": "the Materials Project"}, {"formula": "FeOCl", "space_group": "Pmmn", "share_of_atoms": 0.094, "formation_energy_eV_per_atom": -1.418, "structure_is_from": "the Materials Project"}], "energy_above_that_mixture_meV_per_atom": 67}, "notes_on_the_results": {"notes": ["Through its 2 Cl and 4 O, Li shares faces with 2 Fe, edges with 2 Li, and corners with 2 Fe and 4 Se. Through its 2 Cl and 4 O, Fe shares faces with 2 Li, and corners with 2 Li, 2 Fe (Fe–Cl–Fe 173°) and 4 Se. Through its 4 O, Se shares corners with 4 Li and 4 Fe.", "The formation energy is relative to bcc Li, Fe's fitted energy, trigonal Se, Cl₂'s fitted energy and O₂'s fitted energy.", "Occupations of the d shells' natural orbitals, out of 1 for each spin, with U = 2.5 eV on Fe: Fe, majority 1.00 × 2, 0.99 × 3 and minority 0.98, 0.11, 0.08, 0.04, 0.03.", "The electrons with a U may settle in several states, and this is the lowest that a search found in this cell."]}, "run_times": {"relaxation_and_ground_state": ["The learned potential PET-OMat, first guess at the structure, which DFT may not use (16 atoms): 15 s on 4 vCPUs (Intel Xeon).", "r²SCAN+U single point, 12 runs: from 7 s (16 atoms, 24 k-points, light settings) to 33 s (16 atoms, 48 k-points, spin-polarised) on 4 vCPUs (Intel Xeon), summing to 3.8 min.", "r²SCAN+U single point, 12 runs (spin-polarised): from 5 s (32 atoms, 12 k-points, light settings) to 52 s (32 atoms, 90 k-points) on 16 vCPUs, summing to 2.9 min.", "r²SCAN+U search for the lowest filling of the orbitals, 2 runs (spin-polarised, light settings): 29 s (32 atoms, 8 k-points) and 62 s (16 atoms, 12 k-points) on 4 vCPUs (Intel Xeon).", "r²SCAN+U relaxation (16 atoms, 48 k-points, spin-polarised, 6 steps): 14 s on 16 vCPUs (Intel Xeon).", "r²SCAN+U single point with band energies, 2 runs (32 atoms, 90 k-points, spin-polarised): 46 s (bands at 110 k-points) and 64 s (bands at 30 k-points) on 16 vCPUs.", "Together these used 1.7 vCPU-hours."]}}